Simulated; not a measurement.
{"material": "amorphous Ge₈Si₈Se₇₅Te₉", "family": "selector and phase-change alloys", "design": {"base": "Se", "second": "Ge", "second_percent": 8, "third": "Te", "third_percent": 9, "fourth": "Si", "fourth_percent": 8}, "nominal_atomic_percent": {"Ge": 8.0, "Se": 75.0, "Si": 8.0, "Te": 9.0}, "method": "One cell of this glass, which learned potentials quenched from the melt and DFT then relaxed. One cell's values scatter about the glass's. The melts were cooled under a load, which was chosen to bring six trial glasses near their measured densities. So fast a quench leaves more disorder than a real glass has, and the composition may really crystallise or unmix. VASP then calculated the cells in r²SCAN+rVV10 at one k-point, without spin. A cell counts as relaxed if no force is over 0.15 eV/Å. A learned potential proposes how the ions follow a strain or a field, and directions in which it slides are pinned. That can leave one cell's modulus a fifth too high. The moduli are Voigt's averages, an upper bound. Neighbours are counted within 0.4 Å of the sum of their covalent radii but not across four-membered rings, and their means are over the atoms. The mean bond length averages each kind of bond's median. The formation energy is from the elements' crystals and molecules, whose runs had their own cutoff and k-meshes, with no correction. The electrons' responses are plain r²SCAN's. The spectrum is of independent electrons on a finer mesh, with the empty bands raised by HSE06's shift. Tauc's line is fitted where α is 100,000 to 400,000 per cm. The index is at 1550 nm, from that spectrum alone. The index leaves out the defects' absorption, below the Tauc gap or under 0.25 eV in r²SCAN. A nearly gapless cell's index can be a fifth from the others'.", "check_against_measurements": {"summary": "Against measurements on chalcogenide films and glasses, this method's mean error, and its root-mean-square error in a change, were: density 3% low and 4% (32 cases, and 1 with no value); Young's modulus 14% low and 20% (32 cases); index 7% high and 11% (18 cases); dielectric constant κ 4% high and 24% (8 cases, and 2 with no value); Tauc gap 22% low and 29% (27 cases). Over amorphous materials of all sorts, they were 1% high and 2% for 50 bond lengths, and 1% high and 13% for 53 coordination numbers. Between like materials the Tauc gap did no better than predicting no change. There were too few cases to judge dielectric constant κ. No formation energy or thermal conductivity was compared.", "properties": {"density": {"bar": "met", "least_change_taken_as_resolved": "10%"}, "Young's modulus": {"bar": "missed, with an error in a change of 20%, against a bar of 13% and 44% for predicting no change", "least_change_taken_as_resolved": "22%"}, "refractive index": {"bar": "missed, with an error in a change of 11%, against a bar of 3.5% and 22% for predicting no change", "least_change_taken_as_resolved": "13%"}, "mean bond length": {"bar": "missed, with an error in a change of 2.7% among films, against a bar of 2% and 22% for predicting no change", "least_change_taken_as_resolved": "4%"}, "mean coordination number": {"bar": "missed, with an error in a change of 13% (15% among films), against a bar of 10% and 69% for predicting no change", "least_change_taken_as_resolved": "17%"}}, "failed": {"Tauc gap, between like materials": "an error in a change of 29%, against a bar of 9% and 24% for predicting no change"}}, "atoms_in_the_cell": {"Ge": 8, "Se": 75, "Si": 8, "Te": 9}, "density_g_per_cm3": 4.184, "youngs_modulus_gpa": 12.79, "mean_coordination": 2.32, "mean_bond_length_angstrom": 2.379, "formation_energy_ev_per_atom": -0.11, "static_dielectric_constant": 8.032, "refractive_index": 2.532, "tauc_gap_ev": 1.582, "bulk_modulus_gpa": 11.18, "shear_modulus_gpa": 4.884, "electronic_dielectric_constant": 6.371, "hse06_gap_between_levels_at_gamma_ev": 1.856, "failures": [], "structure_from_the_learned_potential": {"cubic_cell_side_angstrom": 14.56, "positions_angstrom": {"Ge": [[5.487, 2.96, 9.552], [11.223, 9.624, 2.09], [1.416, 11.285, 2.03], [3.735, 5.632, 2.673], [10.772, 13.408, 7.025], [11.701, 1.779, 8.898], [1.007, 6.186, 4.588], [9.446, 11.289, 4.693]], "Se": [[3.146, 7.217, 12.545], [1.388, 13.068, 0.466], [1.464, 2.395, 0.074], [3.554, 10.951, 6.075], [10.175, 6.995, 14.476], [0.452, 12.011, 4.124], [10.553, 11.161, 7.833], [1.278, 6.057, 13.307], [0.081, 6.971, 8.544], [7.649, 12.459, 9.823], [7.863, 10.603, 3.086], [4.796, 12.785, 2.354], [12.788, 4.282, 0.118], [12.695, 12.164, 10.147], [0.218, 9.348, 1.28], [1.311, 10.299, 5.411], [8.935, 0.226, 12.346], [7.656, 10.124, 10.207], [9.916, 6.989, 5.712], [3.613, 12.947, 12.185], [7.005, 6.529, 8.354], [7.192, 1.672, 4.325], [5.571, 2.547, 7.226], [4.915, 5.565, 0.627], [8.14, 14.467, 1.481], [7.644, 3.463, 10.414], [8.542, 10.569, 6.738], [11.663, 7.694, 12.804], [5.845, 1.562, 13.573], [14.14, 2.4, 11.581], [6.814, 4.98, 5.043], [3.325, 10.643, 12.846], [5.832, 13.418, 6.851], [6.444, 8.224, 13.089], [13.161, 9.829, 10.142], [1.935, 11.48, 9.361], [8.055, 6.8, 12.14], [13.245, 1.501, 7.11], [3.982, 3.634, 4.046], [11.304, 7.247, 1.996], [11.912, 12.385, 12.346], [6.673, 12.288, 13.487], [9.992, 11.061, 12.422], [4.767, 0.759, 10.155], [14.466, 9.69, 12.075], [8.25, 3.762, 1.653], [4.109, 4.81, 9.946], [3.713, 10.684, 2.233], [11.561, 10.319, 4.326], [13.142, 13.718, 7.002], [9.684, 13.639, 4.929], [2.543, 0.084, 7.133], [12.759, 0.55, 0.035], [1.967, 3.835, 12.753], [12.868, 10.582, 0.654], [10.64, 4.437, 11.068], [2.563, 4.204, 8.214], [2.639, 7.962, 10.316], [3.545, 14.152, 3.781], [11.025, 4.078, 8.787], [2.866, 7.06, 5.86], [1.818, 2.795, 3.948], [0.61, 4.805, 9.308], [0.532, 4.018, 5.526], [4.97, 1.841, 1.201], [7.173, 4.573, 12.424], [9.759, 0.501, 8.386], [13.663, 7.58, 4.802], [13.232, 3.507, 2.418], [5.467, 9.362, 9.948], [1.421, 6.003, 2.278], [10.361, 3.71, 4.853], [5.685, 8.398, 7.804], [9.236, 10.623, 1.162], [12.294, 0.931, 11.018]], "Si": [[4.667, 0.543, 7.88], [7.097, 1.839, 2.072], [1.955, 10.012, 11.092], [13.865, 2.435, 13.879], [7.342, 14.424, 13.928], [3.78, 13.2, 5.86], [8.349, 12.63, 11.953], [8.279, 3.652, 3.934]], "Te": [[12.82, 6.305, 6.841], [12.789, 5.579, 11.862], [7.637, 7.367, 4.598], [1.351, 13.279, 11.079], [9.41, 7.241, 8.234], [11.425, 1.996, 3.253], [4.345, 7.825, 3.919], [6.56, 7.526, 0.996], [0.007, 0.157, 1.81]]}}, "structure_relaxed_by_dft": {"cubic_cell_side_angstrom": 14.622, "positions_angstrom": {"Ge": [[5.478, 3.028, 9.581], [11.266, 9.712, 2.103], [1.4, 11.272, 1.949], [3.75, 5.609, 2.624], [10.771, 13.503, 7.138], [11.743, 1.84, 8.967], [1.019, 6.215, 4.561], [9.513, 11.359, 4.753]], "Se": [[3.168, 7.277, 12.674], [1.399, 13.008, 0.332], [1.512, 2.426, 0.012], [3.603, 10.982, 6.094], [10.194, 7.066, 0.021], [0.486, 12.075, 4.037], [10.56, 11.256, 7.967], [1.318, 6.05, 13.37], [0.055, 7.045, 8.658], [7.666, 12.569, 9.913], [7.925, 10.674, 3.134], [4.732, 12.842, 2.26], [12.835, 4.244, 0.176], [12.736, 12.084, 10.143], [0.152, 9.333, 1.253], [1.352, 10.382, 5.352], [8.966, 0.172, 12.486], [7.728, 10.21, 10.163], [10.02, 7.164, 5.762], [3.68, 13.006, 12.072], [7.05, 6.552, 8.374], [7.195, 1.69, 4.358], [5.592, 2.559, 7.263], [5.004, 5.453, 0.613], [8.065, 14.474, 1.521], [7.641, 3.451, 10.457], [8.601, 10.596, 6.786], [11.609, 7.727, 12.87], [5.81, 1.513, 13.656], [14.226, 2.46, 11.589], [6.902, 5.027, 5.059], [3.292, 10.777, 12.887], [5.882, 13.489, 6.966], [6.455, 8.195, 13.105], [13.181, 9.744, 10.254], [1.865, 11.473, 9.391], [8.095, 6.771, 12.184], [13.282, 1.499, 7.184], [3.99, 3.66, 4.053], [11.386, 7.325, 2.049], [11.88, 12.462, 12.295], [6.682, 12.281, 13.567], [10.019, 11.069, 12.511], [4.669, 0.86, 10.201], [14.517, 9.683, 12.172], [8.317, 3.713, 1.654], [4.155, 4.937, 9.953], [3.702, 10.732, 2.314], [11.664, 10.498, 4.301], [13.151, 13.78, 7.102], [9.677, 13.722, 5.048], [2.574, 0.066, 7.121], [12.901, 0.507, 14.593], [2.024, 3.848, 12.742], [12.895, 10.613, 0.605], [10.686, 4.454, 11.1], [2.609, 4.351, 8.21], [2.692, 7.996, 10.436], [3.62, 14.185, 3.854], [11.04, 4.134, 8.797], [2.942, 7.01, 5.797], [1.802, 2.863, 3.949], [0.616, 4.851, 9.312], [0.568, 4.067, 5.578], [4.97, 1.863, 1.226], [7.189, 4.568, 12.466], [9.797, 0.551, 8.515], [13.784, 7.682, 4.852], [13.335, 3.455, 2.46], [5.525, 9.438, 9.994], [1.406, 5.957, 2.242], [10.402, 3.734, 4.872], [5.7, 8.427, 7.874], [9.267, 10.689, 1.19], [12.371, 0.984, 11.085]], "Si": [[4.667, 0.564, 7.927], [7.098, 1.828, 2.102], [1.927, 10.049, 11.155], [13.954, 2.436, 13.899], [7.313, 14.439, 14.016], [3.866, 13.22, 5.917], [8.37, 12.641, 12.049], [8.317, 3.658, 3.946]], "Te": [[12.912, 6.428, 6.89], [12.767, 5.608, 12.003], [7.783, 7.408, 4.625], [1.392, 13.378, 11.051], [9.445, 7.307, 8.309], [11.54, 1.97, 3.404], [4.322, 7.84, 3.82], [6.556, 7.488, 0.93], [0.129, 0.115, 1.689]]}}, "run_times": ["melt and quench on a learned NEP in LAMMPS, and an anneal on PET-MAD-S 1.6, 6 runs (100 atoms): 641 to 1,455 s each on 4 vCPUs (AMD EPYC, Intel Xeon).", "r²SCAN+rVV10 relaxation in VASP, 6 runs (100 atoms): 829 to 2,202 s each on 16 vCPUs (AMD EPYC).", "r²SCAN response to a field in VASP, 4 runs (100 atoms): 1,357 to 3,701 s each on 16 vCPUs (AMD EPYC).", "r²SCAN+rVV10 force constants in VASP, 4 runs (100 atoms): 528 to 1,025 s each on 16 vCPUs (AMD EPYC, Intel Xeon).", "r²SCAN+rVV10 elastic constants in VASP, 6 runs (100 atoms): 669 to 2,875 s each on 16 vCPUs (AMD EPYC, Intel Xeon).", "HSE06 levels in VASP, 4 runs (100 atoms): 212 to 247 s each on 16 vCPUs (AMD EPYC, Intel Xeon).", "r²SCAN optical spectrum in VASP, 4 runs (100 atoms): 616 to 1,067 s each on 16 vCPUs (AMD EPYC)."]}